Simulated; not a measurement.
{"formula": "CoAs3", "space_group": "Im-3", "property": "the optical frequencies, with the atoms that move in each", "method": {"name": "lattice dynamics at Γ, starting from the crystal as relaxed in BLYP", "program": "our DFT code", "run_in": "BLYP", "as_run": ["Our DFT code calculated the vibrations at Γ by perturbation theory in BLYP, for the relaxed crystal."], "in_general": "The harmonic frequencies at the zone centre of the primitive cell are calculated in the ground state's own method and magnetic order, for a metal or an insulator. They leave out the longitudinal shift, anharmonicity and the rest of the zone, so they can't show that a crystal is stable. Against 15 or more crystals' measurements, r²SCAN's and HSE06's highest frequency was typically 2 or 3% off, more if soft. Our DFT code gives the force constants, or VASP the forces on displaced atoms, from which our own scripts take them. The scripts impose the crystal's symmetry and the acoustic sum rule, and find the modes."}, "notes": ["Our DFT code calculated the vibrations at Γ by perturbation theory in BLYP, for the relaxed crystal."], "structure": {"cell": {"a": 8.446}, "sites": [["Co", "8c", 0.25, 0.25, 0.25], ["As", "24g", 0, 0.1506, 0.3413]], "relaxed_in": "BLYP", "starting_structure": "a measured one from the Crystallography Open Database"}, "values": {"lowest_optical_vibration_at_Γ_in_cm⁻¹": 111, "highest_vibration_at_Γ_without_the_longitudinal_shift_in_cm⁻¹": 273}, "notes_on_the_results": {"notes": ["Optical vibrations at Γ in cm⁻¹, each with the element that has the largest share of its kinetic energy: 111 (×3, 98% As), 118 (×3, 100% As), 149 (×3, 86% As), 152 (63% As), 153 (×3, 100% As), 167 (×2, 58% As), 167 (×2, 100% As), 180 (×3, 87% As), 186 (100% As), 188 (×3, 100% As), 214 (×3, 58% As), 223 (×3, 100% As), 228 (100% As), 235 (×2, 100% As), 248 (×3, 77% Co), 255 (63% Co), 264 (×2, 58% Co), 264 (×3, 62% Co), 273 (×3, 69% Co).", "Each element's frequency in cm⁻¹, if one of its atoms moved in every primitive cell, all in step, with the other atoms held, as a root mean square over sites and directions: Co 235 and As 182. The root mean square of all the frequencies at Γ, with the three acoustic ones as zero, is 197 cm⁻¹."]}, "run_times": {"this_calculation": ["Our DFT code, BLYP DFPT Γ-point phonons with their ground state (16 atoms, 7×7×7 k-mesh): 17 min on 16 vCPUs (AMD EPYC)."]}}